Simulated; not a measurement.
{"formula": "ZnMoO4", "space_group": "P2_1/c", "property": "large polarons", "method": {"name": "r²SCAN, by Fröhlich's model and Feynman's solution of it, from the band masses, the Born charges and the vibrations at Γ", "program": "dft", "known_error": "In our tests on six simple semiconductors and halides, the electrons' coupling lay within 20% of the value that follows from measurements in five (listed by Devreese, arXiv:cond-mat/0004497) and was half of it in CuCl (whose measured phonon we took from memory), and holes, edges of d or f bands and compounds of Pb, Bi or Po weren't tested."}, "notes": ["Masses are in electron masses, at the polar phonons' energy from each band edge, and α is the Fröhlich coupling. The model leaves out short-range forces, which can trap a carrier whatever its α.", "Here k is in the reciprocal vectors of the cell that is given.", "The remaining notes are on the crystal's structure and ground state.", "In a wide-gap oxide of Ti, V, Nb, Ta, Mo or W, the gap in r²SCAN is typically 0 to 15% below the measured edge of absorption, by our tests."], "caution": "Some of these results are doubtful; see the notes after them.", "structure": {"cell": {"a": 5.243, "b": 8.404, "c": 8.27, "beta": 113.31}, "sites": [["Zn", "4e", 0.0808, 0.0358, 0.3351], ["Mo", "4e", 0.3553, 0.6967, 0.5675], ["O", "4e", 0.124, 0.6359, 0.0135], ["O", "4e", 0.251, 0.5705, 0.3807], ["O", "4e", 0.3197, 0.5979, 0.7446], ["O", "4e", 0.305, 0.23, 0.3696]], "relaxed_in": "r²SCAN", "starting_structure": "a calculated one from the Alexandria database"}, "values": {"electron_frohlich_coupling": 4.58, "electron_polaron_binding_meV": 248, "electron_polaron_mass_m_e": null, "hole_frohlich_coupling": 4.23, "hole_polaron_binding_meV": 229, "hole_polaron_mass_m_e": 7.2, "mean_longitudinal_polar_phonon_meV": 51}, "ground_state": {"method": "r²SCAN", "program": "dft", "energy_above_hull_meV_per_atom": 0, "magnetic_order": "none"}, "notes_on_the_results": {"notes": ["ε∞ is 3.69 and ε₀ is 8.81, and 1/ε∞ − 1/ε₀, as a mean over directions, is 0.157. The longitudinal polar modes that screen most lie between 17 and 119 meV. One mean stands for them only roughly.", "Electrons, at a point near k = (0.15, 0, −0.05): the conductivity mass is 2.3, and α uses ⟨√m⟩² = 2.7. Summed over the polar modes, α is 4.58, and with a mean phonon of 51 meV the length √(ħ/2mω) is 5.2 Å. The polaron is bound by 248 meV, and its mass is 12. With the band's anisotropy, the coupling is taken to add to the polaron's mass as α = 5.59 would in a round band. By direction and band, the masses run from about 1.2 to 10 or more, so one mass stands for them only roughly. The polaron's mass counts as no value, since at so strong a coupling it rises steeply with any error in α, and the carrier may trap itself.", "Holes, at a point near k = (0.13, 0, 0.25): the conductivity mass is 2.2, and α uses ⟨√m⟩² = 2.4. Summed over the polar modes, α is 4.23, and with a mean phonon of 51 meV the length √(ħ/2mω) is 5.6 Å. The polaron is bound by 229 meV, and its mass is 7.2. By direction and band, the masses run from about 1.6 to 5.4 or more, so one mass stands for them only roughly. So heavy a carrier, with so short a length, may really be a small polaron, which this model doesn't describe.", "The remaining notes are on the crystal's structure and ground state.", "The crystal's relaxation moved far from the starting structure."]}, "run_times": {"this_property": ["r²SCAN DFPT Γ-point phonons, permittivity and Born charges with their ground state (24 atoms, 36 k-points, further k-points of its own for the field's response): 46 s on 16 vCPUs (Intel Xeon).", "r²SCAN single point with band energies, 2 runs (24 atoms, 36 k-points, bands at 196 k-points): 40 s each on 16 vCPUs (Intel Xeon).", "Together these used 34 vCPU-minutes."]}}